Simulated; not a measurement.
{"title": "the first reaction of H₂O₂ near the Si–O back bond of (*O)₂(*SiH)SiH, on Si(100)-(2×1), with one H on each dimer atom", "sort": "an etchant's first reaction at a bond", "process": "chemical etching, by neutral molecules or atoms in a vacuum, with no ions, light or solvent", "equation": "the surface + H₂O₂(g) → OH (on its neighbour Si52) + OH (on the site's own Si49), with the surface's Si49–Si52 parted", "notation": "A star marks an atom that is bound to the rest of the solid, a dot a dangling bond, and (g) one molecule or atom in the gas.", "surface": "Si(100)-(2×1), with one H on each dimer atom. An O atom was put into each of two of the reacting atom's bonds to the solid.", "molecules": ["H₂O₂, hydrogen peroxide"], "method": {"slab": "The slab was cut from the bulk crystal, with 7 atomic layers and an H-capped back. The lowest 2 layers and their H are held. For this record DFT relaxed all but the 32 held atoms of the slab's 82 (Si₅₆H₂₄O₂), in a periodic cell of 10.87 by 10.87 Å at 90° (1.18 nm²) that is 25 Å high. The cell's sides and the held atoms' places were set beforehand, with our DFT code, another plane-wave PAW code.", "dft": "Plane-wave PAW DFT in VASP 6.6.1, with a cutoff of 500 eV, a 2×2 mesh of k-points shifted from Γ by 0.5 and 0.5 of a step, Gaussian smearing of 0.01 eV and a dipole correction. Each gas is one molecule in a box, at the same cutoff. The PAW datasets are VASP's H_GW, O_GW_new and Si, whose projectors are applied in real space on slabs. Structures were converged on r²SCAN+rVV10's own forces, to 0.03 eV/Å unless a doubt says otherwise, by our optimiser, in which a learned potential only chooses the next point. Each energy is then a single point from a fresh start, with its total moment held at a whole number. Where a closed shell on a slab had orbitals that polarise easily, or a narrow gap, a start with opposed moments was tried too, and a triplet if that won, if the gap was narrow or, in r²SCAN+rVV10, if one atom had filled and empty levels close together. A molecule with a small gap was tried at other total moments. Other methods began from r²SCAN+rVV10's moments, and on a slab kept an open shell's total. The lowest state is given, and that search can miss a lower one. The values in HSE06-D3(BJ), rev-vdW-DF2 and RPBE are such single points on r²SCAN+rVV10's structures, and not those methods' own minima or saddles. RPBE has no dispersion term, so can put a state that dispersion binds, as it does a large adsorbed molecule, far too high. Short launches in RPBE start each run, seed its spins, and print the charges of r²SCAN+rVV10's orbitals, which they then hold still. Their energies and forces, of which VASP can warn, aren't used. HSE06's exact exchange is on VASP's coarser grid (PRECFOCK = Fast), which by an estimate puts about 1% of such cases off by 0.02 to 0.05 eV, or over 10% of a small value.", "search": "Paths were searched with the potential PET-MAD (PET-MAD-S 1.6, learned from r²SCAN without spin), with D3(BJ) added. From 5 choices of reacting atoms it relaxed 133 poses with the bonds half made, tried to climb from 19 of them to saddles, and drove the bonds from 10 other starts, and found 24 paths, repeats included. The choices were of these sorts: end on; side on. 5 of the lowest paths were then tried in DFT. The record gives one that runs downhill from the gas if there is one, and otherwise the lowest, preferring those without side reactions. Each saddle has a negative curvature in DFT, and was followed down on both sides. A lower path, or another reaction altogether, may exist. Any barrier between the gas and the path's start wasn't searched for in DFT. Beside those counts, a second search from 40 new starts, with another learned potential, offered DFT no further path. Paths that begin after some other reaction were refused.", "clusters": "A value “on a cluster” is the slab's in HSE06-D3(BJ), plus the named method's less HSE06-D3(BJ)'s on H12O4Si4, which is cut from each structure around the reacting atoms, with H on its 8 cut bonds. A gas is its own cluster. Those runs are PySCF's, all-electron and scalar-relativistic (X2C), with density fitting and no counterpoise correction. The functionals are in x2c-TZVPPall with added diffuse functions, and the VV10 and rVV10 terms are evaluated on densities that were converged without them. CCSD(T) is on restricted Hartree–Fock orbitals in x2c-TZVPPall, with a frozen core, and without the empty natural orbitals that MP2 and HSE06 hardly fill. MP2 adds those orbitals and the step to x2c-QZVPPall with diffuse functions, without extrapolating. Whatever the cluster leaves out, such as most of a molecule's binding by dispersion, stays the hybrid's. As a test of the cut, the change from r²SCAN+rVV10 to HSE06-D3(BJ) in the reaction energy differs by 0.03 eV between cluster and slab, or 1% of that value. In six steps of deposition, ωB97M-V's values on a cluster lay a mean 0.07 eV (6%) from its values on the whole slab in our DFT code, mostly binding more, and 0.19 eV (25%) for one adsorption.", "zero_point_terms": "They are harmonic, from the vibrations of 10 atoms at and around the reacting bonds, with all the others held. DFT's are from central differences of 0.03 Å, which soften the turning of an X–H, so that a free H₂'s or HF's reads up to about 200i cm⁻¹. "}, "known_errors": ["Where 17 saddles from the same search were set against experiments, mostly for small molecules on silicon and metals, r²SCAN+rVV10's energy from the gas was off by 0.38 eV on average (70% of their mean size), and too low in 16. Against seven measured activation energies of eliminations from silanes, halodisilanes and germanes in the gas, r²SCAN+rVV10 with zero-point terms was off by 0.18 eV on average (8%), and missed our mark on the changes between like reactions (0.28 eV off, or about 100% of their mean size). On those molecules ωB97M-V (7%) and CCSD(T) (5%) met our marks. The highest step of one atom's removal didn't predict the measured activation energies of eight whole etches of Si and SiO₂, and missed our mark. Three of those, all by halogens or their atoms, had a stage for which no path to a stable product was found, and the other five were off by 0.8 eV on average (about 80%). These checks, and any counts of repeated searches, are from calculations in our DFT code, another code. The quickest 26 of 28 steps that were searched afresh in both codes had the same sort of outcome, though in one a search found only a part of the path. Their r²SCAN+rVV10 barriers and other energies differed by a mean 0.018 eV (under 2%), and by at most 0.05 eV but for two reaction energies (0.13 and 0.28 eV), whose searches probably found different products. The other 2 weren't compared.", "In a random 44 steps with a whole barrier, a harder search from another seed moved that by a mean 0.04 eV (3%), and lowered no highest saddle by over 0.05 eV, but in two it found only a barrier 0.3 or 0.5 eV (5 or 48%) higher. Of eight with a partial or stray path, it lowered one by 1.05 eV (75% of those barriers' mean). Of 11 with no barrier, it gave a saddle in one. ", "Energies are electronic ones, extrapolated to no smearing, with no zero-point, thermal or entropy terms and no spin–orbit coupling. They hold for this slab and coverage, and the slab's size wasn't varied for this case.", "Only this bond was searched, so the etchant may react more easily at another. "], "doubts": ["This is the flat monohydride, whereas a wafer that was last cleaned in HF is rougher and richer in H.", "Some of these results are doubtful; see the notes after them."], "reacting_bonds": {"mechanism_searched": "A search for the cleavage of just this bond found no path from the whole etchant and surface. So this one asked only for one O–O bond's parting beside it, and the equation tells what followed.", "how_the_search_began": "end on", "bonds_to_break": ["O83–O84"], "pairs_that_the_search_drew_together": ["Si49–O83"]}, "outcome": "One saddle was found on the path.", "values": [{"quantity": "barrier", "definition": "The energy of the saddle less that of the path's start.", "eV": {"r²SCAN+rVV10": 0.47, "CCSD(T) on a cluster": null, "HSE06-D3(BJ)": 0.87, "rev-vdW-DF2": 0.32, "RPBE": 0.41, "ωB97M-V on a cluster": null}, "agreement": "The slab's 3 methods with dispersion span 0.55 eV, or 117% of r²SCAN+rVV10's value.", "zero_point_term_to_add_eV": {"r²SCAN+rVV10": -0.05}}, {"quantity": "saddle's energy from the gas", "definition": "The energy of the saddle less that of the reactants apart. It's negative where the saddle lies below the gas's level.", "eV": {"r²SCAN+rVV10": 0.13, "CCSD(T) on a cluster": null, "HSE06-D3(BJ)": 0.63, "rev-vdW-DF2": 0.02, "RPBE": 0.58, "ωB97M-V on a cluster": null}, "agreement": "The slab's 3 methods with dispersion agree on the sign, and span 0.61 eV, or 469% of r²SCAN+rVV10's value. RPBE, without dispersion, has the same sign as r²SCAN+rVV10.", "zero_point_term_to_add_eV": {"r²SCAN+rVV10": 0.0}}, {"quantity": "reverse barrier", "definition": "The energy of the saddle less that of the path's end.", "eV": {"r²SCAN+rVV10": 6.17, "CCSD(T) on a cluster": null, "HSE06-D3(BJ)": 6.48, "rev-vdW-DF2": 5.71, "RPBE": 5.67, "ωB97M-V on a cluster": null}, "agreement": "The slab's 3 methods with dispersion span 0.77 eV, or 12% of r²SCAN+rVV10's value.", "zero_point_term_to_add_eV": {"r²SCAN+rVV10": -0.08}}, {"quantity": "largest rise", "definition": "Each method's own largest rise from one state to a later one, between the reactants and the products, among the states that it calculated. In r²SCAN+rVV10 it's from the path's start to the saddle.", "eV": {"r²SCAN+rVV10": 0.47, "CCSD(T) on a cluster": null, "HSE06-D3(BJ)": 0.87, "rev-vdW-DF2": 0.32, "RPBE": 0.58, "ωB97M-V on a cluster": null}, "agreement": "The slab's 3 methods with dispersion span 0.55 eV, or 117% of r²SCAN+rVV10's value.", "zero_point_term_to_add_eV": {"r²SCAN+rVV10": -0.05}}, {"quantity": "adsorption energy", "definition": "The energy of the path's start less that of the reactants apart. It's negative where the gas binds, before it reacts. Only places near the reacting sites were searched.", "eV": {"r²SCAN+rVV10": -0.34, "CCSD(T) on a cluster": -0.26, "HSE06-D3(BJ)": -0.24, "rev-vdW-DF2": -0.3, "RPBE": 0.16, "ωB97M-V on a cluster": -0.28}, "agreement": "The slab's 3 methods with dispersion agree on the sign, and span 0.10 eV, or 29% of r²SCAN+rVV10's value. RPBE, without dispersion, has the opposite sign to r²SCAN+rVV10.", "zero_point_term_to_add_eV": {"r²SCAN+rVV10": 0.05}}, {"quantity": "reaction energy", "definition": "The energy of the path's end less that of the reactants apart. It's negative where the step releases energy. The product is the minimum in which this path ends, and may not be the lowest.", "eV": {"r²SCAN+rVV10": -6.04, "CCSD(T) on a cluster": -6.13, "HSE06-D3(BJ)": -5.84, "rev-vdW-DF2": -5.69, "RPBE": -5.09, "ωB97M-V on a cluster": -6.11}, "agreement": "The slab's 3 methods with dispersion agree on the sign, and span 0.35 eV, or 6% of r²SCAN+rVV10's value. RPBE, without dispersion, has the same sign as r²SCAN+rVV10.", "zero_point_term_to_add_eV": {"r²SCAN+rVV10": 0.07}}], "rate_constants": {"about": "log₁₀ of rates in s⁻¹ over one saddle at one site, by harmonic transition-state theory. Each takes its method's energies, and r²SCAN+rVV10's quantum vibrations of the atoms that the zero-point terms cover, with those under 50 cm⁻¹ raised to that. The spread is that of the methods with dispersion. It isn't the whole error, since tunnelling, other paths, anharmonic motion and the other atoms' entropy are left out. None is given where a barrier is too low for the theory, or from a molecule that the method binds by under 3kT. They haven't been checked against measurements, and aren't rates of growth or etching.", "tables": [{"of": "From the gas over the saddle. It's for a free site and an ideal gas at 1 Torr, and holds while adsorbed molecules mostly desorb again. None is given where they would mostly fill the site.", "rates": [{"celsius": 25, "log10_per_second": {"r²SCAN+rVV10": -0.4, "HSE06-D3(BJ)": -8.9, "rev-vdW-DF2": 1.5, "RPBE": -7.9}, "spread_in_decades": 10.4}, {"celsius": 250, "log10_per_second": {"r²SCAN+rVV10": 0.8, "HSE06-D3(BJ)": -4.1, "rev-vdW-DF2": 1.8, "RPBE": -3.6}, "spread_in_decades": 5.9}, {"celsius": 600, "log10_per_second": {"r²SCAN+rVV10": 1.6, "HSE06-D3(BJ)": -1.3, "rev-vdW-DF2": 2.2, "RPBE": -1.0}, "spread_in_decades": 3.5}]}, {"of": "From the path's start over the saddle. The molecule can desorb instead, so this doesn't rank gases by how readily they react.", "rates": [{"celsius": 25, "log10_per_second": {"r²SCAN+rVV10": 5.2, "HSE06-D3(BJ)": -1.6, "rev-vdW-DF2": 7.8, "RPBE": null}, "spread_in_decades": 9.4}, {"celsius": 250, "log10_per_second": {"r²SCAN+rVV10": 8.3, "HSE06-D3(BJ)": 4.4, "rev-vdW-DF2": 9.8, "RPBE": null}, "spread_in_decades": 5.4}, {"celsius": 600, "log10_per_second": {"r²SCAN+rVV10": 10.0, "HSE06-D3(BJ)": null, "rev-vdW-DF2": 10.9, "RPBE": null}}]}, {"of": "Backwards from the path's end over the saddle.", "rates": [{"celsius": 25, "log10_per_second": {"r²SCAN+rVV10": -90.1, "HSE06-D3(BJ)": -95.2, "rev-vdW-DF2": -82.2, "RPBE": -81.6}, "spread_in_decades": 13.0}, {"celsius": 250, "log10_per_second": {"r²SCAN+rVV10": -45.5, "HSE06-D3(BJ)": -48.5, "rev-vdW-DF2": -41.0, "RPBE": -40.7}, "spread_in_decades": 7.5}, {"celsius": 600, "log10_per_second": {"r²SCAN+rVV10": -21.8, "HSE06-D3(BJ)": -23.6, "rev-vdW-DF2": -19.1, "RPBE": -18.9}, "spread_in_decades": 4.5}]}]}, "notes": ["CCSD(T) on a cluster gave no energy for the saddle. A closed shell or a doublet on the cluster can't stand for the slab's spin.", "ωB97M-V on a cluster gave no energy for the saddle. A closed shell or a doublet on the cluster can't stand for the slab's spin."], "states": {"about": "All of these are r²SCAN+rVV10's, unless a key names another method. An atom's number is its place in the cell, and a bonded neighbour is any atom within about 1.3 times the sum of the covalent radii, which at a saddle can be a mere contact. Energies count from the surface before the step, with any arriving gas far away. An imaginary wavenumber is from DFT's curvature along a direction that the optimiser's model gave, so its size is roughly a lower limit. Stiff vibrations are the harmonic ones above 1300 cm⁻¹, of the atoms around the reacting bonds alone. A slab's gap and edges are those of the whole thin slab at its k-points, surface states and underside included, so they aren't the material's own. Those points omit Γ, so they can overstate even the slab's gap, and serve only to compare states. Where a molecule has no bound empty level, its LUMO is a state of its box. The dipole is the whole cell's, and is positive where its positive end is on top. Bader's charges are left out where their basins were doubtful, and on a slab with covalent bonds between like atoms, where their signs can mislead. Hirshfeld's are on another scale, and are usually several times smaller. ", "in_order": [{"state": "the surface before the step", "is": "a minimum", "stiff_vibrations_per_cm": [2148, 2225], "bonded_neighbours_Å": {"Si49": "H73 1.48, O81 1.62, O82 1.62, Si52 2.40"}, "hirshfeld_charges_e": {"Si49": 0.38}, "gap_eV": {"r²SCAN+rVV10": 1.78, "HSE06-D3(BJ)": 2.23}, "band_edges_from_the_vacuum_eV": {"r²SCAN+rVV10": {"highest_filled": -5.26, "lowest_empty": -3.48}, "HSE06-D3(BJ)": {"highest_filled": -5.53, "lowest_empty": -3.29}}, "dipole_e_Å": 0.0}, {"state": "the arriving gas", "is": "a molecule of H₂O₂", "lengths_Å": {"O83–O84": 1.45}, "stiff_vibrations_per_cm": [1326, 1430, 3721, 3733], "bonded_neighbours_Å": {"O83": "H85 0.97, O84 1.45", "O84": "H86 0.97, O83 1.45"}, "hirshfeld_charges_e": {"O83": -0.16, "O84": -0.16}, "homo_lumo_gap_eV": {"r²SCAN+rVV10": 5.91, "HSE06-D3(BJ)": 7.35}}, {"state": "the path's start", "is": "a minimum", "energy_eV": -0.34, "lengths_Å": {"O83–O84": 1.46, "Si49–O83": 2.86}, "stiff_vibrations_per_cm": [1307, 1477, 2139, 2208, 3579, 3705], "bonded_neighbours_Å": {"Si49": "H73 1.48, O81 1.63, O82 1.64, Si52 2.38", "O83": "H85 0.97, O84 1.46", "O84": "H86 0.98, O83 1.46"}, "hirshfeld_charges_e": {"Si49": 0.35, "O83": -0.11, "O84": -0.14}, "gap_eV": {"r²SCAN+rVV10": 1.83, "HSE06-D3(BJ)": 2.27}, "dipole_e_Å": 0.01}, {"state": "the saddle", "is": "a saddle", "energy_eV": 0.13, "lengths_Å": {"O83–O84": 1.75, "Si49–O83": 1.86}, "imaginary_wavenumber_per_cm": 278, "stiff_vibrations_per_cm": [2126, 2228, 3685, 3703], "bonded_neighbours_Å": {"Si49": "H73 1.48, O82 1.65, O81 1.66, O83 1.86, Si52 2.57", "O83": "H85 0.97, Si49 1.86", "O84": "H86 0.97"}, "hirshfeld_charges_e": {"Si49": 0.37, "O83": -0.09, "O84": -0.22}, "gap_eV": {"r²SCAN+rVV10": 1.08, "HSE06-D3(BJ)": 1.35}, "dipole_e_Å": -0.11}, {"state": "the path's end", "is": "a minimum", "energy_eV": -6.04, "lengths_Å": {"O83–O84": 2.74, "Si49–O83": 3.78}, "stiff_vibrations_per_cm": [2157, 2283, 3552, 3847], "bonded_neighbours_Å": {"Si49": "H73 1.47, O82 1.61, O81 1.61, O84 1.64", "O83": "H85 0.97, Si52 1.63", "O84": "H86 0.96, Si49 1.64"}, "hirshfeld_charges_e": {"Si49": 0.5, "O83": -0.3, "O84": -0.25}, "gap_eV": {"r²SCAN+rVV10": 1.78, "HSE06-D3(BJ)": 2.24}, "dipole_e_Å": 0.15, "other_bonds_since_the_reactants": "Si49–O84 and Si52–O83 formed, and Si49–Si52 parted"}]}, "structures": {"about": "Positions in Å of the reacting groups and the atoms that hold them, with the vacuum along +z. The minima and saddles are r²SCAN+rVV10's. The slab is periodic in its plane, so two bonded atoms may be printed a cell apart.", "the path's start": "Si49 3.45 4.69 15.67; Si52 5.06 3.05 15.02; H73 3.04 4.57 17.09; O81 2.10 4.74 14.76; O82 3.99 6.21 15.38; O83 5.68 4.90 17.45; O84 5.34 6.21 17.99; H85 5.26 4.33 18.11; H86 4.86 6.57 17.22", "the saddle": "Si49 3.47 4.81 15.78; Si52 5.14 3.01 15.04; H73 2.54 4.58 16.90; O81 2.49 4.66 14.45; O82 3.85 6.37 15.40; O83 4.97 4.76 16.87; O84 5.09 5.91 18.18; H85 4.95 4.01 17.49; H86 5.14 6.67 17.58", "the path's end": "Si49 2.46 5.63 15.93; Si52 5.59 2.53 15.11; H73 1.16 6.05 16.46; O81 2.39 4.38 14.92; O82 3.11 6.83 15.07; O83 5.10 3.00 16.59; O84 3.45 5.12 17.13; H85 4.48 3.74 16.72; H86 3.79 5.76 17.77"}, "notes_on_the_results": {"doubts": ["By the path's end, Si49–Si52 parted too. The search didn't ask for that, and the energies include it."]}, "run_times": ["relaxations with the learned potential PET-MAD and D3(BJ) (82 atoms): 81 s on 8 vCPUs (AMD EPYC).", "search for the lowest product with the learned potential PET-MAD and D3(BJ), 2 runs (86 atoms): 460 to 617 s each on 16 vCPUs (AMD EPYC).", "search for the step's paths with the learned potential PET-MAD and D3(BJ), 2 runs (86 atoms): 1,767 to 5,606 s each on 16 vCPUs (AMD EPYC, Intel Xeon).", "starts for a second search with the learned potential PET-MAD and D3(BJ), 2 runs (86 atoms): 312 to 388 s each on 8 vCPUs (AMD EPYC).", "searches for saddles and their ends with a learned potential, and not DFT, 2 runs (86 atoms): 220 to 293 s each on one shared H100.", "single points of a molecule or a capped cluster in HSE06-D3(BJ), ωB97M-V, r²SCAN+rVV10, in a triple-zeta basis, in PySCF, 4 runs (4 to 20 atoms): 19 to 181 s each on 8 vCPUs (AMD EPYC, Intel Xeon).", "CCSD(T) of a molecule or a capped cluster in a triple-zeta basis, with MP2 in a quadruple-zeta one, in PySCF, 2 runs (4 to 16 atoms): 10 to 332 s each on 8 vCPUs (AMD EPYC).", "CCSD(T) of a molecule or a capped cluster in a triple-zeta basis, with MP2 in a quadruple-zeta one, in PySCF, 2 runs (20 atoms): 540 to 594 s each on 16 vCPUs (AMD EPYC).", "search for open lines to the bond with the learned potential PET-MAD and D3(BJ) (86 atoms): 716 s on 16 vCPUs (AMD EPYC).", "search for an intact product with the learned potential PET-MAD and D3(BJ) (86 atoms): 612 s on 16 vCPUs (AMD EPYC)."]}